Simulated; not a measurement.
{"formula": "InGaO3", "space_group": "R-3", "property": "point defect", "of": {"defect": "N on O's site"}, "method": {"name": "HSE06 supercell at one k-point, with the atoms held where r²SCAN left them after a search in PBEsol, and corrected for its size", "program": "VASP 6.6.1, with our DFT code for the band gap and the permittivities, and pydefect 0.10.1 for the correction", "known_error": "Only two deep acceptors' levels were checked, which were 0.06 and 0.13 eV deeper than measured."}, "notes": ["Charges from +3 to −1 were calculated, in a supercell of 80 atoms whose images lie 10.5 Å apart. There, at one mean-value k-point, away from Γ, VASP relaxed 19 defect structures with PBEsol, and then, with r²SCAN, the best at each charge that the defect held. A relaxation stops, often at its first step in the second functional, once it is predicted to gain under 4 meV more in the first or 8 meV in the second, and that gain is counted. One that runs out of steps may have up to 50 meV left. The size correction (after Kumagai and Oba) uses a static permittivity of 12.1 to 16.2 by axis.", "The remaining notes are on the crystal's structure and ground state.", "The gap of an oxide of Zn, Cd, In or tetravalent Sn in r²SCAN is often half the real one."], "caution": "Some of these results are doubtful; see the notes after them.", "values": {"host_band_gap_eV": 3.42, "stable_charges": [3, 2, 1, 0, -1], "further_charges_may_be_stable": true, "transition_levels": [{"charges": "+3/+2", "above_valence_band_eV": 1.15, "below_conduction_band_eV": 2.26}, {"charges": "+2/+1", "above_valence_band_eV": 1.47, "below_conduction_band_eV": 1.95}, {"charges": "+1/0", "above_valence_band_eV": 1.61, "below_conduction_band_eV": 1.81}, {"charges": "0/-1", "above_valence_band_eV": 2.16, "below_conduction_band_eV": 1.26}]}, "structure": {"cell": {"a": 5.226, "c": 14.113}, "sites": [["In", "6c", 0, 0, 0.1382], ["Ga", "6c", 0, 0, 0.3504], ["O", "18f", 0.0223, 0.3797, 0.9216]], "relaxed_in": "r²SCAN", "starting_structure": "a calculated one from the Alexandria database"}, "ground_state": {"method": "r²SCAN", "program": "our DFT code", "energy_above_hull_meV_per_atom": 44, "magnetic_order": "none"}, "notes_on_the_results": {"notes": ["VASP then ran HSE06 on five of the defect's structures and on the perfect cell, with the atoms held. Those are the states that were stable in r²SCAN or might become so, and the hybrid hasn't tested any other charge. The valence-band top is the perfect cell's highest level, moved by r²SCAN's step from its k-point to the true top, and the gap of 3.4 eV is HSE06's by our DFT code.", "As the Fermi level rises through the gap, the defect's charge goes from +3 to +2, then +1, then 0, then −1. (+3/+2) lies 1.15 eV above the valence-band top and 2.26 eV below the conduction-band bottom. (+2/+1) lies 1.47 eV above the valence-band top and 1.95 eV below the conduction-band bottom. (+1/0) lies 1.61 eV above the valence-band top and 1.81 eV below the conduction-band bottom. (0/−1) lies 2.16 eV above the valence-band top and 1.26 eV below the conduction-band bottom.", "Counting from the valence-band top, the study from r²SCAN's energies, in the same gap, has (+3/+2) at 0.97 eV; (+2/0) at 1.45 eV; (0/−1) at 2.25 eV.", "At a charge of −1, it has 2 Ga at 1.91 to 1.97 Å and 2 In at 2.07 to 2.17 Å, where O had 2 Ga at 1.95 to 2.07 Å and 2 In at 2.11 to 2.27 Å. At a charge of 0, with one unpaired electron and 75% of the atoms' spin on one N, it has 2 Ga at 1.96 to 2.09 Å and 2 In at 2.12 to 2.33 Å, where O had 2 Ga at 1.95 to 2.07 Å and 2 In at 2.11 to 2.27 Å. At a charge of +1, it has 1 O at 1.54 Å, 1 Ga at 2.02 Å and 2 In at 2.07 to 2.26 Å, where O had 2 Ga at 1.95 to 2.07 Å and 2 In at 2.11 to 2.27 Å (of which 1 Ga is now 3.14 Å away), and lies 0.9 Å off the site, and one O atom has moved 0.7 Å towards the defect's site. At a charge of +2, with one unpaired electron and 63% of the atoms' spin on one N, it has 1 O at 1.40 Å, 1 In at 2.11 Å and 1 Ga at 2.12 Å, where O had 2 Ga at 1.95 to 2.07 Å and 2 In at 2.11 to 2.27 Å (of which 1 In is now 2.53 Å away and 1 Ga is now 3.32 Å away), and lies 1.1 Å off the site, and one O atom has moved 0.7 Å towards the defect's site. At a charge of +3, it has 2 O at 1.44 to 1.49 Å and 1 In at 2.21 Å, where O had 2 Ga at 1.95 to 2.07 Å and 2 In at 2.11 to 2.27 Å (of which 1 In is now 3.13 Å away and 2 Ga are now 2.24 to 3.86 Å away), and lies 1.6 Å off the site.", "No charge more positive than +3 was calculated, though it may reach one, so a level may be missing. Only the nearest neighbours are listed, so longer bonds may be left out.", "The charge +1 is stable by only 0.07 eV, which is within this method's error, so it may not be stable at all. HSE06 often makes so wide a gap too narrow, by a few tenths of an eV or, in the widest, by over 2 eV, so levels may lie further from one edge or both than is given, and one just inside the true gap may be missed.", "The remaining notes are on the crystal's structure and ground state.", "The crystal lies 44 meV per atom above another structure of this formula, a measured one (COD 4031807) in space group P6_3/mmc."]}, "run_times": {"this_property": ["Our DFT code, r²SCAN single point (10 atoms, 98 k-points): 7 s on 4 vCPUs (AMD EPYC).", "Our DFT code, HSE06 single point with band energies (10 atoms, 98 k-points, bands at 3 k-points): 50 s on 16 vCPUs (AMD EPYC).", "Our DFT code, r²SCAN single point with band energies (10 atoms, 196 k-points, bands at 4 k-points): 9 s on 4 vCPUs (AMD EPYC).", "Our DFT code, r²SCAN DFPT Γ-point phonons, permittivity and Born charges with their ground state (10 atoms, 5×5×5 k-mesh, further k-points of its own for the field's response): 31 s on 16 vCPUs (AMD EPYC).", "pydefect, finite-size charge corrections, 24 runs: 2 to 3 s each on 4 vCPUs (AMD EPYC), summing to 49 s.", "Its runs, timed or not, include those on the perfect crystal, and the semilocal search for the defect's structures."]}}